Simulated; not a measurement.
{"formula": "Tl2CuAsO4", "space_group": "P2_1/c", "property": "spin–orbit splittings at the band edges", "method": {"name": "r²SCAN with spin–orbit coupling", "program": "dft", "known_error": "In our tests on 11 semiconductors with no atom heavier than tellurium, r²SCAN's split-off energies were typically 5% under the measured ones (in Carrier and Wei, arXiv:cond-mat/0403409), while its gaps are usually too narrow, and its spin splittings have had only one test against measurement (Sakano et al., arXiv:1205.3005)."}, "notes": ["The bands, and so the gap, were made self-consistent with spin–orbit coupling, with no atom moved.", "The crystal has an inversion, which with time reversal keeps every level twofold, so no band's spins are split.", "Coordinates of k are in the reciprocal axes of the conventional cell.", "The remaining notes are on the crystal's structure and ground state.", "r²SCAN binds monovalent Cu in oxides too weakly against divalent Cu and the metal, by about 0.1 eV for each Cu atom in our test against measurement. So it makes Cu₂O unstable against CuO and Cu, though the real one is stable.", "r²SCAN puts Cu's and Ag's filled d levels too high, so such a compound's gap is typically 0.8 to 1.5 eV too narrow, and can close."], "values": {"r²SCAN_gap_without_the_coupling_eV": 1.5, "r²SCAN_gap_with_the_coupling_eV": 1.41, "valence_top_at": "zone-boundary point k = (0.5, 0, 0)", "conduction_bottom_at": "near k = (0.48, 0.35, −0.12)", "valence_spin_splitting_meV": 0, "valence_spin_splitting_coefficient_α_eV_Å": 0, "conduction_spin_splitting_meV": 0, "conduction_spin_splitting_coefficient_α_eV_Å": 0}, "structure": {"cell": {"a": 8.648, "b": 5.358, "c": 12.097, "beta": 98.56}, "sites": [["Tl", "4e", 0.0084, 0.2585, 0.3858], ["Tl", "4e", 0.3088, 0.2275, 0.1438], ["Cu", "4e", 0.4895, 0.1953, 0.9194], ["As", "4e", 0.2862, 0.7585, 0.3708], ["O", "4e", 0.101, 0.6606, 0.8191], ["O", "4e", 0.3006, 0.0589, 0.8504], ["O", "4e", 0.3188, 0.6822, 0.0112], ["O", "4e", 0.4188, 0.5876, 0.8071]], "relaxed_in": "r²SCAN", "starting_structure": "a calculated one from the Materials Project"}, "ground_state": {"method": "r²SCAN", "program": "dft", "energy_above_hull_meV_per_atom": 19, "magnetic_order": "none"}, "notes_on_the_results": {"notes": ["Without the coupling, neither edge is a threefold level that lies clear of the other bands, so no split-off energy is given."]}, "run_times": {"this_property": ["r²SCAN+SOC single point with band energies (32 atoms, 18 k-points, with a search for the band edges over many further k-points): 39 s on 16 vCPUs (Intel Xeon)."]}}